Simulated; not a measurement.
{"formula": "Ca3NiCu3", "space_group": "C2/m", "property": "electric field gradients and quadrupole couplings", "method": {"name": "r²SCAN", "program": "our DFT code", "known_error": "In our tests on 74 crystals, 83 quadrupole couplings of various elements lay typically 10% from the measured ones, and within 25% four times in five, though small ones can be far off."}, "notes": ["The gradients are for atoms at rest. Vzz is the tensor's principal value of largest size. A coupling is the size of eQVzz/h, for the isotope's tabulated quadrupole moment Q (Stone, IAEA, INDC(NDS)-0833, 2021). A site's number counts its element's sites in the structure's order.", "The gradient at Ni is less sure than the known error says. In our repeats of gradients over 0.3 × 10²¹ V/m² that passed our other checks, our DFT code's and VASP's sizes differed by over a quarter at 17 of 48 sites of Ni and 12 of 44 of Ir, against 4% of all others."], "caution": "Some of these results are doubtful; see the notes after them.", "values": {"sites": {"Ca1": {"Vzz_1e21_V_per_m2": 2.01, "asymmetry": 0.84, "isotope": "43Ca", "quadrupole_coupling_size_MHz": 1.98, "highest_NQR_line_MHz": 0.393}, "Ca2": {"Vzz_1e21_V_per_m2": -1.12, "asymmetry": 0.09, "isotope": "43Ca", "quadrupole_coupling_size_MHz": 1.11, "highest_NQR_line_MHz": 0.237}, "Ca3": {"Vzz_1e21_V_per_m2": 1.32, "asymmetry": 0.3, "isotope": "43Ca", "quadrupole_coupling_size_MHz": 1.3, "highest_NQR_line_MHz": 0.275}, "Ni": {"Vzz_1e21_V_per_m2": 1.17, "asymmetry": 0.16, "isotope": "61Ni", "quadrupole_coupling_size_MHz": 4.57, "highest_NQR_line_MHz": 2.3}, "Cu1": {"Vzz_1e21_V_per_m2": 2.9, "asymmetry": 0.3, "Vzz_axis": "at 68° to its shortest bond (to Ni)", "isotope": "63Cu", "quadrupole_coupling_size_MHz": 15.4, "highest_NQR_line_MHz": 7.82}, "Cu2": {"Vzz_1e21_V_per_m2": -2.6, "asymmetry": 0.88, "Vzz_axis": "at 25° to its shortest bond (to Cu)", "isotope": "63Cu", "quadrupole_coupling_size_MHz": 13.8, "highest_NQR_line_MHz": 7.76}, "Cu3": {"Vzz_1e21_V_per_m2": -3.93, "asymmetry": 0.66, "Vzz_axis": "at 17° to its shortest bond (to Ni)", "isotope": "63Cu", "quadrupole_coupling_size_MHz": 20.9, "highest_NQR_line_MHz": 11.2}}}, "structure": {"cell": {"a": 10.536, "b": 4.046, "c": 14.507, "beta": 107.46}, "sites": [["Ca", "4i", 0.0158, 0, 0.3872], ["Ca", "4i", 0.1109, 0, 0.9218], ["Ca", "4i", 0.2422, 0, 0.2369], ["Ni", "4i", 0.2791, 0, 0.6234], ["Cu", "4i", 0.3024, 0, 0.4638], ["Cu", "4i", 0.4094, 0, 0.9231], ["Cu", "4i", 0.46, 0, 0.7685]], "relaxed_in": "r²SCAN", "starting_structure": "a calculated one from the Alexandria database"}, "ground_state": {"method": "r²SCAN", "program": "our DFT code", "energy_above_hull_meV_per_atom": 35, "magnetic_order": "none"}, "notes_on_the_results": {"notes": ["By Löwdin's projections, Cu1's d orbitals hold 9.77 electrons, and dxy + dx²−y² − (dxz + dyz)/2 − dz² is −0.02, with z along the axis of Vzz; Cu2's d orbitals hold 9.79 electrons, and dxy + dx²−y² − (dxz + dyz)/2 − dz² is 0.00, with z along the axis of Vzz; Cu3's d orbitals hold 9.77 electrons, and dxy + dx²−y² − (dxz + dyz)/2 − dz² is +0.02, with z along the axis of Vzz. These counts move charge from anions to cations, so they compare only between sites with like neighbours, and to about 0.03 electron. A positive imbalance makes Vzz more positive, but uneven p orbitals, which aren't counted, often outweigh it.", "At Ca1, Ca2, Ca3 and Ni, a coarser mesh of k-points may change the gradient by up to a quarter, or by 0.04 × 10²¹ V/m² where it is small.", "Where the asymmetry is near 1, Vzz's sign and axis say little."]}, "run_times": {"this_property": ["Our DFT code, r²SCAN single point with electric field gradients, 2 runs (14 atoms): 26 s (288 k-points) and 57 s (800 k-points) on 16 vCPUs (AMD EPYC).", "Our DFT code, r²SCAN single point (14 atoms, 288 k-points): 44 s on 16 vCPUs (AMD EPYC).", "Together these used 34 vCPU-minutes."]}}